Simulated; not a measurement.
{"formula": "Ba2Pd4Sn3Ge", "space_group": "P-4m2", "property": "relaxed structure and formation energy", "method": {"name": "r²SCAN", "program": "dft", "known_error": "On alloys and other crystals with few anions or none in our tests, it missed measured formation enthalpies by 0.05 eV per atom and volumes by 1.5% on average. Its competing phases and elements may have used any of our builds. Put on one zero, their energies agreed within 0.13 meV per atom in nine of ten, but about one magnetic run in fifty ended in another state."}, "notes": ["A learned potential took the relaxation's first steps, and DFT finished it. No distortion of lower symmetry was looked for, except any that an order of spins or orbitals brings, so the crystal may be unstable against one.", "The values with spin–orbit coupling rest on a further run, with no atom moved. All the others leave it out.", "The hull is built from a list of measured and predicted phases of these elements, in the same method. Most of those were relaxed by a learned potential and then loosely by DFT, which in a few left the potential's cell as it was.", "In our tests the cohesive energies of 22 transition metals missed by 0.4 eV per atom on average, and a compound carries its elements' errors in proportion.", "The states at the Fermi level are averaged over about 0.1 eV.", "A label such as Pd1 counts that element's sites, in the structure's order.", "Our list of phases has no other structure of this formula, so none was compared.", "r²SCAN puts grey tin, the reference for Sn, about 0.1 eV per atom too far below white tin, the metal (against the real difference in Mehl et al., arXiv:2010.07168). So a metal's formation energy can be about 0.1 eV too high for each Sn atom, as our fit to measured intermetallics also finds, with a wide scatter. That changes its energy above the hull only where elemental Sn is a competing phase."], "structure": {"cell": {"a": 4.711, "c": 10.723}, "sites": [["Ba", "2g", 0, 0.5, 0.2546], ["Pd", "1a", 0, 0, 0], ["Pd", "1b", 0.5, 0.5, 0], ["Pd", "2g", 0, 0.5, 0.6198], ["Sn", "1c", 0.5, 0.5, 0.5], ["Sn", "2g", 0, 0.5, 0.8798], ["Ge", "1d", 0, 0, 0.5]], "relaxed_in": "r²SCAN", "before_relaxation": {"source": "a calculated one from the Alexandria database", "space_group": "P-4m2", "cell": {"a": 4.747, "c": 10.79}, "sites": [["Ba", "2g", 0, 0.5, 0.2539], ["Pd", "1a", 0, 0, 0], ["Pd", "1b", 0.5, 0.5, 0], ["Pd", "2g", 0, 0.5, 0.6219], ["Sn", "1c", 0.5, 0.5, 0.5], ["Sn", "2g", 0, 0.5, 0.8799], ["Ge", "1d", 0, 0, 0.5]]}}, "values": {"formation_energy_eV_per_atom": -0.709, "energy_above_hull_meV_per_atom": 34, "cohesive_energy_eV_per_atom": 4.12, "band_gap_eV": 0.0, "states_at_fermi_level_per_eV_per_atom": 0.54, "unenhanced_sommerfeld_coefficient_mJ_per_K2_per_mol_of_atoms": 1.27, "density_g_per_cm3": 7.88, "volume_Å3_per_atom": 23.79, "magnetic_order": "none", "formation_energy_with_spin_orbit_eV_per_atom": -0.706, "band_gap_with_spin_orbit_eV": 0.0, "states_at_fermi_level_with_spin_orbit_per_eV_per_atom": 0.54, "dimensions_of_bonding": 3, "is_polar": false, "nearest_neighbours_Å": {"Pd–Ge": 2.68, "Pd–Sn": 2.68, "Ba–Sn": 3.53}, "neighbours": {"Ba": "6 Sn (2 at 3.53 and 4 at 3.63 Å), 2 Ge at 3.53 Å and 8 Pd (4 at 3.59 and 4 at 3.61 Å) [1 more Sn at 4.02 Å]", "Pd1 and Pd2": "4 Sn at 2.69 Å, 4 Pd at 3.33 Å and 4 Ba at 3.61 Å", "Pd3": "3 Sn (2 at 2.68 and 1 at 2.79 Å), 2 Ge at 2.68 Å and 4 Ba at 3.59 Å", "Sn1": "4 Pd at 2.68 Å, 4 Ge at 3.33 Å and 4 Ba at 3.53 Å", "Sn2": "5 Pd (4 at 2.69 and 1 at 2.79 Å) and 4 Ba at 3.63 Å [1 more Ba at 4.02 Å]", "Ge": "4 Pd at 2.68 Å, 4 Sn at 3.33 Å and 4 Ba at 3.53 Å"}, "lowest_mixture_of_other_formulas": [{"formula": "BaPd2Sn2", "space_group": "P2_1/m", "share_of_atoms": 0.75, "formation_energy_eV_per_atom": -0.752, "structure_is_from": "OQMD"}, {"formula": "BaPd2Ge2", "space_group": "Cmcm", "share_of_atoms": 0.25, "formation_energy_eV_per_atom": -0.717, "structure_is_from": "Alexandria"}], "energy_above_that_mixture_meV_per_atom": 34}, "notes_on_the_results": {"notes": ["The formation energy is relative to bcc Ba, fcc Pd (ferromagnetic in r²SCAN, unlike the real metal; the moments lower that metal by about 10 meV per Pd atom), grey Sn and diamond Ge.", "No lower state came from starting with parallel or opposed spins."]}, "run_times": {"relaxation_and_ground_state": ["The learned potential PET-MAD, first guess at the structure, which DFT may not use (10 atoms): 24 s on 4 vCPUs (AMD EPYC).", "r²SCAN single point, 11 runs: from 13 s (10 atoms, 128 k-points, light settings) to 42 s (10 atoms, 128 k-points, spin-polarised, light settings) on 4 vCPUs (AMD EPYC), summing to 4.8 min.", "r²SCAN single point (20 atoms, 64 k-points, spin-polarised, light settings): 21 s on 16 vCPUs (AMD EPYC).", "r²SCAN relaxation (10 atoms, 192 k-points, 6 steps): 17 s on 16 vCPUs (AMD EPYC).", "r²SCAN single point with band energies (10 atoms, 196 k-points, bands at 111 k-points): 20 s on 16 vCPUs (AMD EPYC).", "r²SCAN single point with density of states (10 atoms, 72 k-points, 576-point k-mesh for the density of states): 27 s on 4 vCPUs (AMD EPYC).", "r²SCAN+SOC single point with density of states (10 atoms, 72 k-points, 576-point k-mesh for the density of states): 30 s on 16 vCPUs (AMD EPYC).", "Together these used 46 vCPU-minutes."]}}